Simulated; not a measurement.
{"material": "amorphous Al₂Ba₂O₅ on Ge", "family": "amorphous insulators on silicon, germanium and other cubic channels", "design": {"channel": "Ge", "host": "Ba", "guest": "Al", "share": 0.5, "nitrogen": 0}, "what": "one cell of amorphous Al₂Ba₂O₅", "formula": "Al24Ba24O60", "method": "Quenched from the melt with the learned potential PET-MAD, which also gave the vibrations, and relaxed with its cell in r²SCAN (our DFT code). The gap with vibrations is from one snapshot, so its difference from the gap at rest is noisy. A gap is at Γ. It passes over one filled level for every 20 anions, and up to as many empty ones that are spread over fewer than ten atoms. Our DFT code is version 0.2.0, and VASP is version 6.6.1, in our patched build r10. PET-MAD gives forces in two ways, as the gradient of its energy and by a quicker direct prediction, which needn't agree with it. This cell was quenched with the gradient, and the glasses in the method's own check against measurements with the direct forces. The optical permittivity is from r²SCAN in VASP.", "check_against_measurements": {"summary": "This method failed its check, against internal photoemission from one group on 12 channels and photoemission from seven groups on silicon. Between channels, a change in the insulator's conduction edge over the channel's valence edge was 0.68 eV off (root mean square), where 0.5 was allowed and predicting no change gives 0.70. A change of insulator was 0.69 eV off for electrons, against 0.64, and 0.87 for holes, against 0.92. Without silica, both were about twice as far off as predicting no change. Against internal photoemission, the conduction edges of insulators other than silica lay 0.5 eV too low on silicon, on average, and 0.5 eV too high on germanium. Barriers for holes were 0.7 eV too high on average, and Al₂O₃'s and HfO₂'s on silicon 0.9 to 2.3 eV too high. Nine of the alloy channels weren't compared, SiGe among them. The channel's gap, which the barrier for electrons subtracts, is unchecked, as are the density, the permittivity and the bonds.", "properties": {}}, "caveats": ["By our own rule, a cell is partly crystallised if its cations' strongest Bragg peak is over half a perfect crystal's. Glassy ones have 0.15 to 0.4 of it, and some lie between.", "The hybrid's gaps of these glasses can miss those of real films by about 2 eV either way. Silica's is 9.9 eV against a measured 8.9 (Afanas'ev and Stesmans, 2000)."], "quench_ps": 13.8, "partly_crystallised": false, "density_g_cm3": 4.091, "optical_permittivity_zz": 2.859, "gap_ev": {"r2scan": 3.093, "hse06": 3.989, "dielectric_dependent_pbe0": 5.554, "dielectric_dependent_pbe0_with_vibrations": 5.415}, "cations": {"Al": {"anions_around": 4.0, "median_bond_angstrom": 1.766}, "Ba": {"anions_around": 5.583, "median_bond_angstrom": 2.706}}, "largest_force_left_ev_angstrom": 0.024, "structure_from_learned_potential": {"lattice_angstrom": [[12.694, 0.0, 0.0], [0.0, 12.694, 0.0], [0.0, 0.0, 12.694]], "sites_fractional": [["Ba", 0.8438, 0.9018, 0.3751], ["Al", 0.6789, 0.8349, 0.1577], ["Ba", 0.2224, 0.6283, 0.2881], ["O", 0.6071, 0.884, 0.0516], ["Al", 0.8975, 0.7135, 0.1695], ["O", 0.2697, 0.4572, 0.1999], ["Al", 0.7707, 0.3966, 0.9246], ["Ba", 0.2482, 0.9562, 0.8249], ["O", 0.7057, 0.1288, 0.7586], ["O", 0.68, 0.3662, 0.0202], ["O", 0.6064, 0.7252, 0.8192], ["Ba", 0.7216, 0.7484, 0.6374], ["O", 0.7621, 0.0772, 0.9849], ["O", 0.2393, 0.2565, 0.4724], ["O", 0.7978, 0.7836, 0.103], ["O", 0.8483, 0.3193, 0.4165], ["Ba", 0.2778, 0.5175, 0.7293], ["Ba", 0.6025, 0.0737, 0.1251], ["Al", 0.3281, 0.9194, 0.1576], ["Ba", 0.3317, 0.1621, 0.026], ["Al", 0.3295, 0.3469, 0.5265], ["Al", 0.9483, 0.4571, 0.0815], ["O", 0.1682, 0.2441, 0.1949], ["O", 0.0371, 0.8777, 0.8434], ["Ba", 0.2838, 0.1427, 0.32], ["O", 0.1832, 0.893, 0.6399], ["O", 0.6095, 0.9071, 0.6229], ["Al", 0.7156, 0.1654, 0.8957], ["Al", 0.124, 0.482, 0.5191], ["O", 0.5181, 0.3808, 0.8625], ["O", 0.1007, 0.5509, 0.6368], ["O", 0.5801, 0.1815, 0.9307], ["O", 0.444, 0.9257, 0.783], ["O", 0.2141, 0.0007, 0.4448], ["O", 0.3986, 0.0337, 0.1947], ["Ba", 0.4828, 0.1807, 0.7355], ["O", 0.9366, 0.5921, 0.1187], ["Al", 0.2261, 0.2486, 0.7484], ["O", 0.6803, 0.5495, 0.385], ["Al", 0.4792, 0.6948, 0.2132], ["Ba", 0.3876, 0.4995, 0.9841], ["O", 0.8591, 0.277, 0.6363], ["O", 0.25, 0.7996, 0.4447], ["Ba", 0.6478, 0.9369, 0.8378], ["O", 0.1465, 0.3451, 0.8137], ["Ba", 0.0836, 0.6965, 0.9589], ["Al", 0.1231, 0.2328, 0.5385], ["O", 0.254, 0.3417, 0.0093], ["O", 0.3974, 0.6395, 0.8371], ["O", 0.5437, 0.5385, 0.6932], ["O", 0.8897, 0.4544, 0.9567], ["Al", 0.7034, 0.6787, 0.3419], ["Ba", 0.8993, 0.4989, 0.3346], ["O", 0.0802, 0.5586, 0.4143], ["O", 0.0086, 0.1684, 0.4866], ["O", 0.9114, 0.3773, 0.1842], ["O", 0.0478, 0.8596, 0.3557], ["O", 0.6159, 0.7327, 0.2394], ["O", 0.4284, 0.6243, 0.3197], ["O", 0.48, 0.6156, 0.1031], ["Ba", 0.4541, 0.5854, 0.5047], ["Al", 0.9343, 0.8047, 0.7816], ["Ba", 0.6622, 0.3729, 0.4807], ["O", 0.4519, 0.3616, 0.4629], ["Al", 0.9279, 0.2803, 0.5178], ["Al", 0.2714, 0.9099, 0.538], ["Al", 0.5042, 0.6607, 0.7543], ["O", 0.1413, 0.1793, 0.6632], ["O", 0.0143, 0.7888, 0.1454], ["O", 0.4024, 0.9368, 0.5574], ["O", 0.7219, 0.4808, 0.8242], ["O", 0.2974, 0.9238, 0.0232], ["O", 0.1831, 0.5365, 0.9051], ["Al", 0.7545, 0.2533, 0.7191], ["Ba", 0.9646, 0.466, 0.7547], ["Al", 0.1921, 0.3647, 0.1349], ["Ba", 0.0732, 0.7294, 0.5551], ["O", 0.6931, 0.7742, 0.4407], ["O", 0.3997, 0.8072, 0.1971], ["O", 0.6929, 0.9382, 0.2518], ["Ba", 0.9043, 0.9494, 0.0041], ["O", 0.2649, 0.4717, 0.5165], ["O", 0.9477, 0.6683, 0.8127], ["O", 0.6437, 0.3301, 0.6815], ["O", 0.8162, 0.8394, 0.8443], ["O", 0.3241, 0.3146, 0.6656], ["Al", 0.6033, 0.4372, 0.7663], ["Al", 0.1814, 0.8918, 0.3686], ["Al", 0.4791, 0.8773, 0.6579], ["Ba", 0.9746, 0.2069, 0.2532], ["O", 0.7915, 0.2775, 0.8546], ["O", 0.081, 0.4183, 0.0574], ["O", 0.4677, 0.7368, 0.6417], ["O", 0.0504, 0.359, 0.5365], ["O", 0.921, 0.8306, 0.6429], ["O", 0.8373, 0.7008, 0.2955], ["Al", 0.1563, 0.4064, 0.937], ["Al", 0.5613, 0.3128, 0.9791], ["O", 0.2976, 0.1591, 0.8257], ["O", 0.4725, 0.3049, 0.083], ["Al", 0.0547, 0.8979, 0.2183], ["Ba", 0.4492, 0.7882, 0.9704], ["Ba", 0.7617, 0.6592, 0.9311], ["Ba", 0.5371, 0.8906, 0.4024], ["Ba", 0.022, 0.0131, 0.6454], ["Ba", 0.4665, 0.4326, 0.2428], ["O", 0.1997, 0.9123, 0.2305], ["O", 0.9775, 0.0063, 0.1968]]}, "structure_after_r2scan": {"lattice_angstrom": [[12.261, 0.058, 0.502], [0.058, 12.495, 0.217], [0.502, 0.217, 13.014]], "sites_fractional": [["Ba", 0.8246, 0.9092, 0.3738], ["Al", 0.6846, 0.8332, 0.1527], ["Ba", 0.2311, 0.6391, 0.2865], ["O", 0.6169, 0.8761, 0.0461], ["Al", 0.9057, 0.7137, 0.1747], ["O", 0.2156, 0.4968, 0.1609], ["Al", 0.7463, 0.4087, 0.9242], ["Ba", 0.2421, 0.9472, 0.807], ["O", 0.7719, 0.1296, 0.7624], ["O", 0.649, 0.3591, 0.0167], ["O", 0.5989, 0.7315, 0.8061], ["Ba", 0.7203, 0.7452, 0.6284], ["O", 0.7929, 0.1042, 0.9996], ["O", 0.2673, 0.243, 0.4842], ["O", 0.812, 0.7821, 0.1026], ["O", 0.8778, 0.3118, 0.4053], ["Ba", 0.2796, 0.5097, 0.7363], ["Ba", 0.5968, 0.0725, 0.1122], ["Al", 0.3344, 0.9128, 0.1601], ["Ba", 0.2902, 0.1466, 0.0302], ["Al", 0.344, 0.3382, 0.5425], ["Al", 0.9133, 0.4594, 0.0861], ["O", 0.1544, 0.259, 0.2069], ["O", 0.0421, 0.8691, 0.8453], ["Ba", 0.3098, 0.1771, 0.3074], ["O", 0.1783, 0.9111, 0.6283], ["O", 0.6296, 0.9183, 0.6237], ["Al", 0.7474, 0.1697, 0.8954], ["Al", 0.1381, 0.4813, 0.5252], ["O", 0.4923, 0.3682, 0.8676], ["O", 0.1064, 0.5499, 0.6394], ["O", 0.6006, 0.1698, 0.9109], ["O", 0.4478, 0.9417, 0.7671], ["O", 0.2264, 0.0244, 0.4303], ["O", 0.4086, 0.0109, 0.2175], ["Ba", 0.4746, 0.1727, 0.7336], ["O", 0.9422, 0.588, 0.1289], ["Al", 0.2126, 0.2345, 0.7579], ["O", 0.6908, 0.5378, 0.3736], ["Al", 0.4913, 0.6779, 0.1975], ["Ba", 0.3769, 0.5005, 0.0018], ["O", 0.8576, 0.3091, 0.6211], ["O", 0.2668, 0.8231, 0.4372], ["Ba", 0.6537, 0.9524, 0.8184], ["O", 0.1179, 0.3165, 0.8279], ["Ba", 0.0803, 0.6858, 0.9647], ["Al", 0.1393, 0.2154, 0.5451], ["O", 0.2371, 0.3439, 0.0088], ["O", 0.3794, 0.649, 0.8455], ["O", 0.5217, 0.5365, 0.6999], ["O", 0.8498, 0.4783, 0.9726], ["Al", 0.7024, 0.6749, 0.3405], ["Ba", 0.9241, 0.5028, 0.3346], ["O", 0.0926, 0.5624, 0.4255], ["O", 0.0165, 0.1588, 0.5067], ["O", 0.8372, 0.3933, 0.1864], ["O", 0.0476, 0.8696, 0.3674], ["O", 0.6247, 0.7213, 0.2316], ["O", 0.4395, 0.6052, 0.3055], ["O", 0.5232, 0.607, 0.0863], ["Ba", 0.4724, 0.5787, 0.4912], ["Al", 0.9327, 0.8015, 0.7924], ["Ba", 0.6812, 0.363, 0.4958], ["O", 0.4809, 0.3481, 0.4985], ["Al", 0.9472, 0.2829, 0.5132], ["Al", 0.2765, 0.9354, 0.5285], ["Al", 0.4912, 0.6673, 0.7524], ["O", 0.143, 0.163, 0.6708], ["O", 0.0289, 0.7856, 0.1583], ["O", 0.4133, 0.9515, 0.5486], ["O", 0.6934, 0.4913, 0.8297], ["O", 0.3117, 0.9348, 0.0303], ["O", 0.1413, 0.5173, 0.8934], ["Al", 0.769, 0.2666, 0.7222], ["Ba", 0.9635, 0.4754, 0.768], ["Al", 0.1659, 0.375, 0.1298], ["Ba", 0.0845, 0.7399, 0.5588], ["O", 0.6622, 0.7596, 0.4384], ["O", 0.3976, 0.7855, 0.1813], ["O", 0.6858, 0.9347, 0.2436], ["Ba", 0.9139, 0.9483, 0.0083], ["O", 0.283, 0.4668, 0.5235], ["O", 0.9381, 0.6657, 0.8297], ["O", 0.6415, 0.3253, 0.6974], ["O", 0.8169, 0.8541, 0.8604], ["O", 0.3169, 0.3076, 0.6788], ["Al", 0.5837, 0.4343, 0.772], ["Al", 0.1848, 0.9125, 0.3683], ["Al", 0.489, 0.8885, 0.6454], ["Ba", 0.9507, 0.2116, 0.2308], ["O", 0.7994, 0.3, 0.8514], ["O", 0.0382, 0.3857, 0.0593], ["O", 0.4692, 0.7455, 0.6388], ["O", 0.0729, 0.3517, 0.5339], ["O", 0.9193, 0.8248, 0.6575], ["O", 0.842, 0.7055, 0.3011], ["Al", 0.1283, 0.3866, 0.939], ["Al", 0.5418, 0.2867, 0.9695], ["O", 0.2862, 0.1473, 0.835], ["O", 0.4573, 0.248, 0.0771], ["Al", 0.0543, 0.8971, 0.2292], ["Ba", 0.4533, 0.7962, 0.963], ["Ba", 0.7374, 0.6741, 0.9382], ["Ba", 0.4973, 0.8769, 0.3686], ["Ba", 0.9858, 0.024, 0.668], ["Ba", 0.6299, 0.4513, 0.1923], ["O", 0.2009, 0.9157, 0.2307], ["O", 0.9661, 0.0022, 0.2073]]}, "run_times": ["r²SCAN and HSE06 on the channel's crystal in our DFT code (8 atoms): 44 s on 16 vCPUs (Intel Xeon).", "melt and quench of the insulator on the channel with PET-MAD, 10 runs (230 atoms): 974 to 2,464 s each on 16 vCPUs (AMD EPYC).", "r²SCAN relaxation of the stack in our DFT code, 10 runs (230 atoms): 240 to 545 s each on 16 vCPUs (AMD EPYC, Intel Xeon).", "melt, quench and vibrations of the glass with PET-MAD, on its energy's gradient, 6 runs (108 atoms): 2,000 to 3,455 s each on 4 vCPUs (AMD EPYC, Intel Xeon).", "r²SCAN relaxation of the glass in our DFT code, 6 runs (108 atoms): 243 to 555 s each on 16 vCPUs (AMD EPYC, Intel Xeon).", "levels of the glass in our DFT code, once with HSE06 and twice with dielectric-dependent PBE0, 6 runs (108 atoms): 201 to 757 s each on 16 vCPUs (AMD EPYC, Intel Xeon)."]}